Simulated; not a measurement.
{"formula": "BaAg2PdF6", "space_group": "C2/m", "property": "point defect", "of": {"defect": "Pd on Ba's site"}, "method": {"name": "r²SCAN supercell at one k-point, searched from several starting structures in PBEsol, corrected for its size, and set against HSE06's band edges", "program": "VASP 6.6.1, with our DFT code for the band edges and the permittivity, and pydefect 0.10.1 for the correction"}, "notes": ["Charges from +2 to −4 were calculated, in a supercell of 60 atoms whose images lie 9.9 Å apart. There, at one mean-value k-point, away from Γ, VASP relaxed 28 defect structures with PBEsol, and then, with r²SCAN, the best at each charge that the defect held. A relaxation stops, often at its first step in the second functional, once it is predicted to gain under 4 meV more in the first or 8 meV in the second, and that gain is counted. One that runs out of steps may have up to 50 meV left. The size correction (after Kumagai and Oba) uses a static permittivity of 6.7 to 9.4 by axis.", "Each charge's spin was chosen at a k-point that splits degenerate levels, and in PBEsol unless another came close there, so a higher one may be the true one. An electron that might trap itself beside it wasn't sought. Only the nearest neighbours are listed, so longer bonds may be left out.", "The remaining notes are on the crystal's structure and ground state.", "r²SCAN puts Cu's and Ag's filled d levels too high, so such a compound's gap is typically 1 to 2 eV too narrow, and can close."], "caution": "Some of these results are doubtful; see the notes after them.", "values": {"stable_charges": null, "transition_levels": null, "formation_energy_with_fermi_level_at_valence_band_top_eV": null, "formation_energy_with_fermi_level_in_mid_gap_eV": null}, "structure": {"cell": {"a": 9.145, "b": 5.772, "c": 6.689, "beta": 114.13}, "sites": [["Ag", "4i", 0.213, 0, 0.6998], ["Ba", "2a", 0, 0, 0], ["Pd", "2d", 0, 0.5, 0.5], ["F", "4e", 0.25, 0.25, 0], ["F", "8j", 0.0815, 0.2552, 0.3659]], "relaxed_in": "r²SCAN", "starting_structure": "a calculated one from the Alexandria database"}, "ground_state": {"method": "r²SCAN", "program": "our DFT code", "energy_above_hull_meV_per_atom": 66, "magnetic_order": "none"}, "notes_on_the_results": {"notes": ["The band edges are HSE06's, by our DFT code, 3.3 eV apart. Aligned by the mean electrostatic potential, HSE06's valence-band top lies 0.98 eV below r²SCAN's, and its conduction-band bottom 0.90 eV above r²SCAN's, whose gap is 1.41 eV with the supercell's settings. Unless it is said below, a deep level stays put while those edges move, so its depth changes by that edge's shift.", "The defect's levels aren't settled, since at a charge of −4 a run didn't finish or didn't settle, and at a charge of +2, −2 and −3 the whole cell rearranged. Started from the same rearrangement, the perfect supercell gains nothing that matters in PBEsol, so the rearrangement is the defect's own, and reaches too far for this cell.", "The study goes on without counting those runs of the defect, so none of the numbers below is settled. As the Fermi level rises through the gap, the defect's charge goes from +1 to 0, then −1, then −2, then −3. (+1/0) lies 0.35 eV above the valence-band top and 2.94 eV below the conduction-band bottom. (0/−1) lies 1.57 eV above the valence-band top and 1.72 eV below the conduction-band bottom. (−1/−2) lies 2.70 eV above the valence-band top and 0.59 eV below the conduction-band bottom. (−2/−3) lies 2.71 eV above the valence-band top and 0.58 eV below the conduction-band bottom.", "At a charge of 0, it has 4 F at 1.97 to 2.02 Å, where Ba had 8 F at 2.70 Å (of which 4 F are now 3.85 to 3.92 Å away), and lies 1.5 Å off the site. At a charge of −1, with one unpaired electron and 79% of the atoms' spin on one Pd, it has 4 F at 2.11 to 2.27 Å, where Ba had 8 F at 2.70 Å (of which 4 F are now 3.65 to 3.97 Å away), and lies 1.5 Å off the site, and 2 Ag atoms have moved 2.2 Å towards the defect's site. At a charge of +1, with three unpaired electrons and 44% of the atoms' spin on one Pd, it has 4 F at 2.07 to 2.25 Å, where Ba had 8 F at 2.70 Å (of which 4 F are now 3.70 to 4.12 Å away), and lies 1.6 Å off the site, and one Ag atom has moved 1.1 Å towards the defect's site. At a charge of −2, with two unpaired electrons and 82% of the atoms' spin on two Pd, it has 4 F at 2.16 to 2.25 Å, where Ba had 8 F at 2.70 Å (of which 4 F are now 3.64 to 3.96 Å away), and lies 1.4 Å off the site. At a charge of −3, with one unpaired electron and 84% of the atoms' spin on three Pd, it has 4 F at 2.15 to 2.21 Å, where Ba had 8 F at 2.70 Å (of which 4 F are now 3.65 to 3.99 Å away), and lies 1.5 Å off the site.", "Formation energy, not settled: 0.42 eV with the Fermi level in mid-gap (0.14 eV at the valence-band top and −2.40 eV at the conduction-band bottom), under the conditions of growth that favour the defect most, with chemical potentials, counted from the elements at 0 K, of −0.40 eV for Pd and −8.58 eV for Ba, in equilibrium with solid AgF from our own calculations, solid Ag₂PdF₄ (structure by analogy) and solid Ba₂PdF₆ from the Materials Project. Where the energy is below zero, the defect would form until it had moved the Fermi level. These energies put the crystal 66 meV per atom above its competing phases of other formulas, so it is taken as level with them, which narrows the chemical potentials' range or fixes them.", "At a charge of 0 the defect can capture an electron from the conduction-band bottom, which frees 1.72 eV. Its luminescence isn't settled, since its levels aren't, so these numbers are only for information. The atoms then rearrange, by 26.8 amu^½ Å in mass-weighted distance, and give 1.15 eV to phonons, so the emission peaks at 0.57 eV. Of that relaxation, 0.39 eV is the correction for the cell's size, mostly for the ions' polarisation beyond it. The motion and its forces are only those within the cell. An atom moves by 1.5 Å or more, so that distance is too long if a like site lies nearer. By the forces that set off that motion, the phonons' mean energy is 27 meV, and so the Huang–Rhys factor is 42. That makes the band 0.42 eV wide at half its height in the cold, and 0.60 eV at 300 K. The two states' parabolas cross 0.07 eV up, which is the classical barrier to capture without light. Any error in HSE06's gap passes into these energies.", "At a charge of +2, 0, −2, −3 and −4 at least one starting structure didn't settle, or rearranged the whole cell, and is left out. Where Pd has a partly filled d or f shell, its levels are less sure, since r²SCAN misplaces such a shell. Not every starting structure settled in the search for a distortion that traps a hole at a charge of 0, so a lower state at a charge of +1 may have been missed. (+1/0) lies inside r²SCAN's own valence band, and is in the gap only if it really stays put while that edge moves to HSE06's.", "These further numbers aren't settled. Another state at a charge of −3 isn't counted, since the whole cell rearranged. If it is counted, then by r²SCAN's own states, at +2, +1, 0, −1, −2, −3 and −4, the uncounted state at a charge of −3 misses being stable by 0.01 eV. At a charge of +1 the search for a trapped hole found one that is bound by 0.88 eV, but its level reached the gap's other edge, where this method can't follow it. The distortion that traps the hole costs 0.66 eV, so that its light would peak at 1.75 eV."], "on_the_method": {"known_error": "This sort of defect wasn't checked systematically, but donors' levels deeper than 0.1 eV were 0.4 eV from measured ones on average, and anion vacancies' 0.6 eV; formation energies were 0.5 eV off for Schottky and Frenkel pairs, nearly all in halides, and a like calculation of neutral oxygen vacancies was 0.8 eV off."}}, "run_times": {"this_property": ["Our DFT code, r²SCAN single point (10 atoms, 60 k-points): 12 s on 4 vCPUs (Intel Xeon).", "Our DFT code, HSE06 single point with band energies (10 atoms, 60 k-points, bands at 3 k-points): 2.1 min on 16 vCPUs (Intel Xeon).", "Our DFT code, r²SCAN single point with band energies (10 atoms, 144 k-points, bands at 4 k-points): 13 s on 4 vCPUs (Intel Xeon).", "Our DFT code, r²SCAN DFPT Γ-point phonons, permittivity and Born charges with their ground state (10 atoms, 96 k-points, further k-points of its own for the field's response): 77 s on 16 vCPUs (Intel Xeon).", "pydefect, finite-size charge corrections, 40 runs: 2 to 4 s each on 4 vCPUs, summing to 94 s.", "Its runs, timed or not, include those on the perfect crystal, and any on an element, but not those behind its hull of competing phases."]}}